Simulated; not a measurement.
{"step": "CH3NCH2* + O* → CH3NCH* + OH*", "face": "Ru(0001)", "about": "Part of a network of reactions for the thermal atomic layer deposition of Ru on itself. The slab was cut from the crystal at rev-vdW-DF2's lattice (a = 2.711, c = 4.276 Å), and is 6.4 Å thick, with its lowest 50% of atoms held. In rev-vdW-DF2's tests of this slab with Cl, CO and an adatom, a finer k-mesh than the energies' moved an energy of adsorption by up to 0.01 eV (0.5%), a wider cell (where the site was the same) by 0.01 eV (0.6%), and more held layers by 0.07 eV (3.3%), where the percentages are of those energies' mean size.", "method": "Plane-wave PAW DFT in our DFT code. rev-vdW-DF2 made the structures and vibrations, from starts that learned potentials proposed, and r²SCAN+rVV10, optB88-vdW and RPBE are single points on those structures. optB88-vdW is close kin to rev-vdW-DF2, so their agreement shows little, and RPBE has no dispersion, so it binds large fragments too weakly. A star marks what is adsorbed. Each fragment is alone in its cell on a clean face, where a film that grows is crowded and rough. Energies are electronic, with no zero-point energy unless they say so. The slab is Ru64, with its lowest 32 atoms held, in a cell of 1.02 nm² by 22.5 Å, with a dipole correction. Its k-mesh is 2×2 shifted for structures and 3×3 shifted for energies, which are extrapolated from a Gaussian smearing of 0.2 eV. Each energy had a search for lower electronic states. rev-vdW-DF2's also tested for a magnet, and the other methods have spin only where it found one. Wavenumbers are with the slab held still, so by the reduced mass the stretch of a bond to one of its atoms is too low, by up to about half where that atom is much the lighter. Reactants and products are each at their lowest found, and apart, from runs that aren't among those timed here. Atoms count as bonded within 1.22 times the sum of their covalent radii plus 0.1 Å, and hollows of different stacking aren't told apart.", "search": "The learned potential PET-MAD began 18 scans and 40 guesses with the bonds half made, and refined the lowest, which it also tried at 24 other places. Another learned potential climbed from 32 copies of the lowest tops. DFT tried 2 of the lowest paths, and a lower one may exist. Moves between sites and conformers are taken to be faster than the step. One calculator jumped between all these structures, which is the likely cause of any warning on its trajectory's energy.", "known_errors": ["Against 15 barriers of small molecules on Ru, Rh, Ir and NiAl, derived from measurements (three are those of functionals that match molecular beams, one of them RPBE), the mean absolute error was 0.41 eV (46% of the mean size) in rev-vdW-DF2, 0.50 (55%) in r²SCAN+rVV10, 0.35 (39%) in optB88-vdW and 0.16 (18%) in RPBE. On average rev-vdW-DF2 put the 7 from the gas 0.56 eV (77%) too low, the 5 splittings on the surface 0.29 eV (31%) too low and the 3 recombinations 0.28 eV (22%) too high. In rev-vdW-DF2, 29 differences between them of over 0.2 eV (0.87 on average) were 58% off, and 86% had the right sign. So rev-vdW-DF2 missed our pass mark (0.2 eV and 25%, with differences under 50% off and 85% right in sign). RPBE met it. Trends between faces are barely tested. No measured case had a halogen, a precursor or a large ligand, or was on Mo or a silicide.", "A random 162 steps were searched again on PET-MAD alone, about three times as hard and from another seed. In rev-vdW-DF2 its top was over 0.1 eV lower (about 14% of a typical barrier) in 24, and that much higher in 11. Only 10 of the lower ones were converged saddles that lead to the products, and those were at most 0.5 eV lower.", "As a test of the program alone, VASP made r²SCAN+rVV10 single points on the same structures for 1099 steps of smaller fragments without spin. Its barriers differed from our DFT code's by a mean 0.004 eV (0.6% of their mean size), and by at most 0.03."], "outcome": "The top is a saddle that was converged on DFT's forces, with a negative curvature along its mode. DFT relaxations from its two sides gave the structures before and after it. Those could stop at 0.05 eV/Å, so either may be a shelf and no true minimum.", "top_above_the_reactants_eV": {"rev-vdW-DF2": 1.29, "r²SCAN+rVV10": 1.32, "optB88-vdW": 1.4, "RPBE": 1.32, "range": "0.11 eV, 8% of their mean size (0.11 eV without RPBE)"}, "reaction_energy_eV": {"rev-vdW-DF2": 0.22, "r²SCAN+rVV10": 0.2, "optB88-vdW": 0.27, "RPBE": 0.2, "range": "0.07 eV, 31% of their mean size (0.07 eV without RPBE)", "signs": "agree"}, "rates": {"about": "By transition-state theory, at kT/h over the highest in free energy of the top and the two sides, with no tunnelling, diffusion or count of equivalent paths. Where two fragments meet, a constant is per site, and is to be multiplied by both coverages. The adsorbate's atoms vibrate harmonically on a rigid slab, with imaginary modes and those under 50 cm⁻¹ raised to that, which understates the entropy of what is loosely bound.", "°C": [200, 300, 400], "forward": {"rev-vdW-DF2_zero_point_change_to_the_top_eV": -0.15, "rev-vdW-DF2_prefactor_over_the_top_at_300_°C_per_s": "1.3e+13", "log10_rate_constant_per_s": {"rev-vdW-DF2": [0.9, 3.1, 4.6], "r²SCAN+rVV10": [0.5, 2.8, 4.4], "optB88-vdW": [-0.2, 2.1, 3.8], "RPBE": [0.6, 2.8, 4.4], "range": [1.1, 1.0, 0.8], "range_without_RPBE": [1.1, 1.0, 0.8]}}, "backward": {"rev-vdW-DF2_zero_point_change_to_the_top_eV": -0.12, "rev-vdW-DF2_prefactor_over_the_top_at_300_°C_per_s": "3.4e+12", "log10_rate_constant_per_s": {"rev-vdW-DF2": [2.4, 4.2, 5.4], "r²SCAN+rVV10": [1.9, 3.8, 5.1], "optB88-vdW": [1.9, 3.7, 5.0], "RPBE": [1.9, 3.8, 5.1], "range": [0.5, 0.5, 0.4], "range_without_RPBE": [0.5, 0.5, 0.4]}}}, "in_rev-vdW-DF2": {"apart": {"CH3NCH2*": "C to 1 Ru; N to 2 Ru", "O*": "O to 3 Ru", "CH3NCH*": "C to 2 Ru; N to 2 Ru", "OH*": "O to 3 Ru"}, "along_the_path": {"before": {"eV_against_the_top_on_the_structures_mesh": -0.89, "parting_C1–H3_Å": 1.12, "forming_H3–O9_Å": 2.29, "bonded": "C to 2 Ru; N to 2 Ru; O to 3 Ru"}, "top": {"eV_against_the_top_on_the_structures_mesh": 0.0, "parting_C1–H3_Å": 1.49, "forming_H3–O9_Å": 1.3, "bonded": "C to 2 Ru; H to 1 Ru; N to 2 Ru; O to 3 Ru"}, "after": {"eV_against_the_top_on_the_structures_mesh": -0.99, "parting_C1–H3_Å": 4.26, "forming_H3–O9_Å": 0.97, "bonded": "C to 2 Ru; N to 2 Ru; O to 3 Ru"}}, "at_the_top": {"bonds_to_the_slab_Å": {"C1–Ru(s)": [2.12, 2.21], "H3–Ru(s)": [1.87], "N4–Ru(s)": [2.09, 2.19], "O9–Ru(s)": [2.05, 2.09, 2.19]}, "own_bonds_Å": {"C1–H2": 1.1, "C1–N4": 1.38, "N4–C5": 1.47, "C5–H6": 1.1, "C5–H7": 1.1, "C5–H8": 1.1}, "bader_charge_e": -1.1, "bader_charges_e": {"C1": 0.04, "H2": 0.06, "H3": 0.35, "N4": -1.03, "C5": 0.32, "H6": 0.03, "H7": 0.03, "H8": 0.03, "O9": -0.92}, "work_function_eV": {"clean": 5.3, "with_it": 4.51}, "d_band_centre_of_the_bonded_atoms_when_clean_eV": -1.46, "largest_move_of_a_slab_atom_Å": 0.14, "wavenumbers_cm-1": "1542i 118 153 171 240 268 307 317 388 397 430 615 751 916 972 1073 1079 1200 1210 1386 1411 1424 1440 2915 2964 2988 3000", "structure_Å": "C1 0.00 0.00 1.78; H2 0.14 -0.66 2.65; H3 -1.46 0.32 1.80; N4 0.72 1.18 1.75; C5 1.48 1.60 2.94; H6 1.97 0.73 3.40; H7 0.78 2.06 3.65; H8 2.23 2.35 2.65; O9 -2.61 0.77 1.40; Ru(s) 1.48 -0.09 0.14; Ru(s) -1.18 -0.17 0.02; Ru(s) 0.21 2.27 0.03; Ru(s) -3.96 -0.13 0.07; Ru(s) -2.56 2.32 0.06"}}, "run_times": ["a search for a fragment's poses with the learned potential PET-MAD (72 atoms): 398 s on 16 vCPUs (AMD EPYC).", "a search for a step's saddles with the learned potential PET-MAD (73 atoms): 1,968 s on 16 vCPUs (AMD EPYC).", "rev-vdW-DF2 search for a saddle and its ends in our DFT code, with the learned potential PET-MAD choosing the steps (73 atoms): 716 s on 16 vCPUs (AMD EPYC).", "rev-vdW-DF2 relaxation of a slab in our DFT code (64 atoms): 29 s on 16 vCPUs (AMD EPYC).", "rev-vdW-DF2 single point on a slab in our DFT code, with a search for lower electronic states, 3 runs (64 to 73 atoms): 16 to 310 s each on 16 vCPUs (AMD EPYC).", "r²SCAN+rVV10 single point on a slab in our DFT code, with a search for lower electronic states, 2 runs (64 to 73 atoms): 130 to 246 s each on 16 vCPUs (AMD EPYC).", "optB88-vdW single point on a slab in our DFT code, with a search for lower electronic states, 2 runs (64 to 73 atoms): 32 to 72 s each on 16 vCPUs (AMD EPYC).", "RPBE single point on a slab in our DFT code, with a search for lower electronic states, 2 runs (64 to 73 atoms): 24 to 55 s each on 16 vCPUs (AMD EPYC).", "searches for saddles and their ends with a learned potential, and not DFT (73 atoms): 18 s on one shared H100.", "rev-vdW-DF2 force constants of an adsorbate by finite differences in our DFT code, 2 runs (73 atoms): 450 to 530 s each on 16 vCPUs (AMD EPYC)."]}